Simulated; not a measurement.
{"property": "formation energy and charge levels of a defect in a 2D semiconductor or insulator", "host": "monolayer GaTe (GaSe type)", "formula": "GaTe", "defect": "a vacancy on a site of Te beside a vacancy on a site of Te in the same plane of atoms", "symbol": "v_Te–v_Te", "series": ["Atoms on a site of Te, beside a vacancy on a site of Te in the same plane of atoms, in monolayer GaTe, with what is put in changing", "Monolayers with a vacancy on the site of an anion beside a vacancy on the site of an anion in the same plane of atoms, with the host changing"], "method": "Plane-wave PAW DFT in our DFT code, on a free-standing monolayer that repeats only in its plane, with no symmetry and no vibrations. r²SCAN+rVV10 made 86 rough relaxations in a cell of 36 sites at one k-point, from different sites, remade bonds, random moves and net spins, and from the lowest neutral shapes among 120 relaxations in the learned potential PET-MAD and in another. r²SCAN+rVV10 relaxed the lowest few at each charge in the main cell of 144 sites at Γ, and HSE06, which has no dispersion here, relaxed the lowest few of those, and each charge's shape at the next. r²SCAN+rVV10 also tried HSE06's lowest. rev-vdW-DF2 relaxed only r²SCAN+rVV10's lowest, or failing that HSE06's. Each of these three functionals has its own lattice, which is held. Forces were brought under 0.025 eV/Å. The charges from −2 to +2 were tried. The screened hybrid is a single point on HSE06's structure. It is r²SCAN with a share of exact exchange that follows the sheet's calculated screening, from 11% at short range to 100% at long range. Spin–orbit coupling is only in the values that name it, which are single points with any moment along the normal. Each listed charge's lowest state in the main cell was tested by our DFT code's search for lower electronic states. A charged cell is corrected to a lone defect by our own form of the dielectric-slab correction (after Komsa and others, Phys. Rev. X 4, 031044), with r²SCAN+rVV10's static polarisabilities and the far atoms' potentials.", "lab_check_and_known_error": "This kind missed its lab check for levels, sites and ionisation energies, and passed it for the type of doping. The levels were measured by tunnelling in Mo and W dichalcogenides on substrates, while these sheets are free, and are themselves uncertain by 0.1 to 0.35 eV. With spin–orbit shifts added, HSE06's one-electron levels missed 21 measured depths by 0.30 eV on average (14% of the gap, against a mark of 10%), mostly by being shallower, and ordered 87% of clearly different pairs rightly. Its charge transition levels missed 12 by 0.29 eV (15%), the screened hybrid's by 0.27 (14%), and both ordered only 55% rightly. HSE06 had the measured type of doping in 24 of 26 cases, and the site, shape or spin in 10 of 14, some of them measured on thicker crystals, and two hosts' ionisation energies missed by 3% on average. Before doubtful measurements were set aside those were 25 of 29, 10 of 15 and, for three hosts, 6%. No formation energy was checked against a measurement. In r²SCAN+rVV10, and mostly in Mo and W dichalcogenides, a cell about twice as large moved formation energies and levels by 0.02 eV on average (under 1% of the mean energy or gap), though a shallow carrier's can move by 0.2. In that functional VASP repeated 49 formation energies to 0.02 eV on average (0.7% of their mean size), and 99 levels to under 0.01 eV (0.3% of the gap). In 59 cases from across this kind, a search with three times the starts found an HSE06 state that was over 0.1 eV lower (4% of a typical gap) at 10 of 195 charges, by up to 0.85 eV, though at none in a Mo or W dichalcogenide.", "definitions": "A defect counts as named while its guests stay near their sites and no other atom leaves its own by most of a bond. Other defects of the same atoms, such as swaps, weren't searched in full. Charge transition levels are thermodynamic, between the lowest shapes and spins found at each charge, and include the weakly screened energy of charging a sheet in vacuum. Of the band gaps, only the screened hybrid's and G₀W₀'s have that energy too, so a level just beyond another method's edge (a negative depth) can be inside a free sheet's gap. The screened hybrid's depths can be a few tenths of an eV too large, as its gap is mostly wider than G₀W₀'s and lacks spin–orbit coupling. A substrate or a dielectric would narrow the gap, and make donors and acceptors shallower. A carrier spreads over the cell if its mean weight on the outer half of the atoms is over 60% of that on all. A charge that is only such a carrier isn't counted, and a method that doesn't hold a charge has no value for its levels. A defect that is positive at mid-gap acts as a donor, and one that is negative as an acceptor, while a neutral one may still be a deep trap. There two charges are given where a level lies within 0.1 eV, and a neutral defect's spread carrier counts as given up. The screening length is 2π times the in-plane polarisability. One-electron levels are Kohn–Sham eigenvalues above that method's valence band, aligned by the far atoms with no charge correction. They're among the ten bands on either side of the last filled one, less those that spread over the cell. Without spin or spin–orbit coupling each holds two electrons. HSE06's solid reservoirs have r²SCAN+rVV10's cells, which are scaled to its own minimum unless they hold layers, chains or molecules. In a limit that is rich in one of the host's elements, the monolayer sets the other's, and no further compound is considered. A method in which the monolayer is unstable against its elements has no such limits. Heights count from the bent sheet, and nearest atoms are in Å from the defect's middle, with z along the normal. Moments are Hirshfeld's. A small v is a vacancy.", "notes": ["In HSE06 the charge +2 is stable over less than 0.15 eV, which is within the method's error."], "host_values": {"lattice_constants_Å": {"HSE06": [4.091], "r²SCAN+rVV10": [4.064], "rev-vdW-DF2": [4.107]}, "bonds_in_HSE06_Å": {"Ga–Ga": [2.45], "Ga–Te": [2.67]}, "band_gap_eV": {"HSE06": 2.17, "screened hybrid": 2.83, "r²SCAN+rVV10": 1.85, "rev-vdW-DF2": 1.45, "r²SCAN+rVV10 with spin–orbit coupling": 1.71, "G₀W₀ from r²SCAN, on HSE06's structure": 2.87}, "valence_band_from_the_vacuum_eV": {"HSE06": -5.73, "screened hybrid": -6.09, "r²SCAN+rVV10": -5.54, "rev-vdW-DF2": -5.5, "r²SCAN+rVV10 with spin–orbit coupling": -5.41}, "static_screening_length_in_r²SCAN+rVV10_Å": 44.5, "carriers_trapped_by_the_perfect_sheet": {"about": "In the same cells and methods, the sheet with no defect was searched for a pair of holes or of electrons that traps itself, from joined atoms and broken bonds, and in HSE06 for a single carrier, from a few distortions. A positive depth means that they are lower trapped than in the band, and a negative one that the state is metastable. No barrier to trapping was calculated, and none of this was checked against a measurement.", "states": [{"carriers": "a hole", "structure_in_HSE06": "No bond is made or broken. The largest moment is 0.07 μB, on Te.", "transition": "(+1/0)", "above_the_valence_band_eV": {"HSE06": -0.29, "screened hybrid": 0.07}}]}, "formation_energy_eV_per_formula_unit": {"HSE06": -0.93, "r²SCAN+rVV10": -0.72, "rev-vdW-DF2": -0.58}}, "formation_energy_when_neutral_eV": {"caution": "Some of these results are doubtful; see the notes after them.", "from solid Te (P3_121)": {"HSE06": 4.82, "r²SCAN+rVV10": 4.7, "rev-vdW-DF2": 3.88}, "Ga-rich": {"HSE06": 2.96, "r²SCAN+rVV10": 3.26, "rev-vdW-DF2": 2.73}, "Te-rich": {"HSE06": 4.82, "r²SCAN+rVV10": 4.7, "rev-vdW-DF2": 3.88}, "notes_on_the_results": {"caution": ["The defect overlaps its images, so this value depends on the cell's size. In r²SCAN+rVV10 it moves by +0.13 eV from Γ to the zone's boundary."]}}, "energy_to_part_it_into_its_two_neutral_defects_eV": {"HSE06": 0.52, "r²SCAN+rVV10": 0.46, "rev-vdW-DF2": 0.37}, "charge_with_the_Fermi_level_at_mid_gap": {"HSE06": "0", "screened hybrid": "0", "r²SCAN+rVV10": "0", "rev-vdW-DF2": "0"}, "charges_stable_within_the_gap": {"HSE06": [2, 1, 0, -1, -2], "screened hybrid": [2, 1, 0, -1, -2]}, "charge_transition_levels": [{"transition": "(+2/+1)", "caution": "Some of these results are doubtful; see the notes after them.", "from_the_vacuum_eV": {"HSE06": -5.68, "screened hybrid": -5.78, "r²SCAN+rVV10": -5.82, "rev-vdW-DF2": -5.8, "r²SCAN+rVV10 with spin–orbit coupling": -5.82}, "above_the_valence_band_eV": {"HSE06": 0.05, "screened hybrid": 0.31, "r²SCAN+rVV10": -0.28, "rev-vdW-DF2": -0.3, "r²SCAN+rVV10 with spin–orbit coupling": -0.42}, "below_the_conduction_band_eV": {"HSE06": 2.12, "screened hybrid": 2.52, "r²SCAN+rVV10": 2.13, "rev-vdW-DF2": 1.76, "r²SCAN+rVV10 with spin–orbit coupling": 2.13}, "notes_on_the_results": {"caution": ["At the charge +2 the same atoms were 0.3 eV lower as another defect, in r²SCAN+rVV10's rough search, which isn't counted."]}}, {"transition": "(+1/0)", "from_the_vacuum_eV": {"HSE06": -5.34, "screened hybrid": -5.37, "r²SCAN+rVV10": -5.42, "rev-vdW-DF2": -5.52, "r²SCAN+rVV10 with spin–orbit coupling": -5.41}, "above_the_valence_band_eV": {"HSE06": 0.39, "screened hybrid": 0.72, "r²SCAN+rVV10": 0.11, "rev-vdW-DF2": -0.02, "r²SCAN+rVV10 with spin–orbit coupling": -0.01}, "below_the_conduction_band_eV": {"HSE06": 1.79, "screened hybrid": 2.11, "r²SCAN+rVV10": 1.73, "rev-vdW-DF2": 1.47, "r²SCAN+rVV10 with spin–orbit coupling": 1.72}}, {"transition": "(0/-1)", "from_the_vacuum_eV": {"HSE06": -4.38, "screened hybrid": -4.47, "r²SCAN+rVV10": -4.5, "rev-vdW-DF2": -4.49, "r²SCAN+rVV10 with spin–orbit coupling": -4.49}, "above_the_valence_band_eV": {"HSE06": 1.35, "screened hybrid": 1.62, "r²SCAN+rVV10": 1.04, "rev-vdW-DF2": 1.01, "r²SCAN+rVV10 with spin–orbit coupling": 0.92}, "below_the_conduction_band_eV": {"HSE06": 0.82, "screened hybrid": 1.22, "r²SCAN+rVV10": 0.81, "rev-vdW-DF2": 0.44, "r²SCAN+rVV10 with spin–orbit coupling": 0.8}}, {"transition": "(-1/-2)", "from_the_vacuum_eV": {"HSE06": -3.77, "screened hybrid": -3.79, "r²SCAN+rVV10": -3.73, "rev-vdW-DF2": -3.86, "r²SCAN+rVV10 with spin–orbit coupling": -3.73}, "above_the_valence_band_eV": {"HSE06": 1.96, "screened hybrid": 2.29, "r²SCAN+rVV10": 1.8, "rev-vdW-DF2": 1.64, "r²SCAN+rVV10 with spin–orbit coupling": 1.68}, "below_the_conduction_band_eV": {"HSE06": 0.21, "screened hybrid": 0.54, "r²SCAN+rVV10": 0.04, "rev-vdW-DF2": -0.18, "r²SCAN+rVV10 with spin–orbit coupling": 0.03}}], "agreement_of_the_methods": "HSE06, r²SCAN+rVV10 and rev-vdW-DF2 agree on the sign of the formation energy from the elements, and span 0.94 eV, or 20% of the largest. HSE06, screened hybrid, r²SCAN+rVV10 and rev-vdW-DF2 agree on its charge at mid-gap. From the vacuum, the 4 functionals' (+2/+1) levels span 0.14 eV, or 6% of HSE06's gap. From the vacuum, the 4 functionals' (+1/0) levels span 0.18 eV, or 8% of HSE06's gap. From the vacuum, the 4 functionals' (0/-1) levels span 0.12 eV, or 6% of HSE06's gap. From the vacuum, the 4 functionals' (-1/-2) levels span 0.13 eV, or 6% of HSE06's gap.", "states": [{"charge": 2, "method": "HSE06", "net_spin_μB": 0, "structure": "One Ga lies 0.07 Å inwards and 1.31 Å sideways from a site of Ga, with 2 Ga at 2.51 and 2.60 Å and 1 Te at 2.70 Å. A site of Te is empty, and around it Ga–Ga is 5.02 Å, against 4.09 Å in the perfect sheet. A site of Te is empty, and around it Ga–Ga is 4.46 Å, against 4.09 Å in the perfect sheet.", "Bader_charges_e": ["Ga +0.30"], "one_electron_levels_in_the_gap_eV": {"HSE06": ["0.04: filled, 55% on Te, 45% on Ga", "1.53: empty, 72% on Ga, 28% on Te", "1.57: empty, 73% on Ga, 27% on Te", "1.96: empty, 67% on Ga, 33% on Te"], "r²SCAN+rVV10 with spin–orbit coupling": ["0.99 (×2): empty", "1.03 (×2): empty", "1.45 (×2): empty", "1.60 (×2): empty"]}, "charge_correction_eV": 2.57, "nearest_atoms": ["Ga -1.13 0.46 1.09", "Ga -0.39 -0.39 -1.15", "Te -2.32 -1.55 2.45", "Ga -2.36 2.76 1.09", "Ga 2.07 3.22 0.90", "Ga 1.75 -4.62 1.08", "Ga 4.27 -0.28 0.98", "Ga -4.50 -0.52 1.22", "Ga -2.43 3.00 -1.37", "Te -2.26 5.13 2.36", "Te -4.46 1.84 2.44", "Ga -2.33 -3.95 1.21", "Te 3.71 1.82 2.43", "Te -0.32 -5.22 2.53", "Te 1.75 5.32 2.40", "Te 5.81 -1.73 2.49", "Te -0.35 1.84 -2.69", "Te 3.82 -5.29 2.51"]}, {"charge": 1, "method": "HSE06", "net_spin_μB": 1, "structure": "One Ga lies 1.14 Å from the sheet's middle plane, with 3 Ga at 2.50, 2.61 and 2.76 Å and 1 Te at 2.95 Å. A site of Te is empty, and around it Ga–Ga is 3.84 Å, against 4.09 Å in the perfect sheet. A site of Ga is empty, and around it Ga–Te is 4.10 Å, against 4.39 Å in the perfect sheet. A site of Te is empty, and around it Ga–Ga is 4.93 Å, against 4.09 Å in the perfect sheet. The sheet bends by 0.2 Å across the cell.", "largest_moments_μB": ["Ga 0.20", "Ga 0.16", "Ga 0.14", "Ga 0.07", "Ga 0.05", "Te 0.05"], "Bader_charges_e": ["Ga +0.20"], "one_electron_levels_in_the_gap_eV": {"HSE06": ["0.04: up, filled, 61% on Te, 39% on Ga", "0.47: up, filled, 64% on Ga, 36% on Te", "1.60: up, empty, 72% on Ga, 28% on Te", "1.98: up, empty, 65% on Ga, 35% on Te", "0.02: down, filled, 64% on Te, 36% on Ga", "0.10: down, filled, 53% on Te, 47% on Ga", "1.17: down, empty, 68% on Ga, 32% on Te", "1.61: down, empty, 72% on Ga, 28% on Te", "2.03: down, empty, 67% on Ga, 33% on Te"], "r²SCAN+rVV10 with spin–orbit coupling": ["0.04: filled", "0.31: filled", "0.75: empty", "1.08 (×2): empty", "1.50: empty", "1.54: empty"]}, "charge_correction_eV": 0.63, "nearest_atoms": ["Ga 0.28 -1.05 1.01", "Te -2.35 -1.18 2.33", "Ga 2.88 -0.12 1.04", "Ga -0.54 -0.29 -1.23", "Ga 1.11 -3.53 0.97", "Ga -3.23 3.76 1.06", "Ga 1.70 3.79 0.98", "Ga 1.27 -3.61 -1.52", "Te 5.08 -1.19 2.30", "Ga -4.59 -0.10 1.23", "Te 3.17 -4.65 2.29", "Ga 3.23 -0.13 -1.44", "Ga -2.75 -3.57 1.20", "Te 3.20 2.23 2.40", "Te -4.79 2.29 2.52", "Te 1.33 -1.30 -2.91", "Te 1.25 5.89 2.47", "Te -0.73 -4.82 2.38", "Te -2.80 5.90 2.49"], "next_states_found": [{"higher_by_eV": {"HSE06": 0.19}, "net_spin_μB": 1, "structure": "One Ga lies 0.14 Å inwards and 1.25 Å sideways from a site of Ga, with 2 Ga at 2.51 and 2.61 Å and 1 Te at 2.71 Å. A site of Te is empty, and around it Ga–Ga is 3.99 Å, against 4.09 Å in the perfect sheet. A site of Te is empty, and around it Ga–Ga is 4.38 Å, against 4.09 Å in the perfect sheet. The sheet bends by 0.1 Å across the cell."}]}, {"charge": 0, "method": "HSE06", "net_spin_μB": 0, "structure": "One Ga lies 0.21 Å inwards and 1.23 Å sideways from a site of Ga, with 2 Ga at 2.51 and 2.62 Å and 1 Te at 2.71 Å. A site of Te is empty, and around it Ga–Ga is 2.71 Å, against 4.09 Å in the perfect sheet. A site of Te is empty, and around it Ga–Ga is 4.28 Å, against 4.09 Å in the perfect sheet. Of the host's atoms, these have drawn together: Ga–Ga from 4.09 to 2.71 Å. The sheet bends by 0.2 Å across the cell.", "Bader_charges_e": ["Ga +0.29"], "one_electron_levels_in_the_gap_eV": {"HSE06": ["0.05: filled, 52% on Te, 48% on Ga", "0.26: filled, 54% on Ga, 46% on Te", "1.62: empty, 72% on Ga, 28% on Te", "2.04: empty, 57% on Ga, 43% on Te"], "r²SCAN+rVV10 with spin–orbit coupling": ["0.17 (×2): filled", "1.08 (×2): empty", "1.58 (×2): empty"]}, "nearest_atoms": ["Ga -1.05 0.45 0.87", "Ga 3.40 -1.21 1.15", "Ga 2.05 -3.56 1.18", "Te -2.30 -1.45 2.33", "Ga -0.32 -0.42 -1.37", "Ga -2.34 2.73 0.99", "Ga 1.93 3.02 0.90", "Ga -4.51 -0.49 1.15", "Te 3.47 1.45 2.30", "Te -0.11 -4.91 2.37", "Ga -2.46 3.00 -1.46", "Te -2.29 5.11 2.29", "Ga -2.25 -3.90 1.17", "Te 1.70 5.22 2.36", "Te -4.46 1.86 2.37", "Te -0.41 1.87 -2.82", "Te 5.73 -1.79 2.43", "Te 3.80 -5.22 2.43"], "next_states_found": [{"higher_by_eV": {"HSE06": 0.2}, "net_spin_μB": 0, "structure": "One Ga lies 1.25 Å inwards and 0.85 Å sideways from a site of Te, with 3 Ga at 2.50 (×2) and 2.57 Å and 1 Te at 3.09 Å. A site of Ga is empty, and around it Ga–Te is 4.05 Å, against 4.39 Å in the perfect sheet. A site of Te is empty, and around it Ga–Ga is 4.98 Å, against 4.09 Å in the perfect sheet. The sheet bends by 0.2 Å across the cell."}, {"higher_by_eV": {"HSE06": 0.5}, "net_spin_μB": 2, "structure": "One Ga lies 1.09 Å from the sheet's middle plane, with 3 Ga at 2.52, 2.63 and 2.75 Å and 1 Te at 2.90 Å. A site of Te is empty, and around it Ga–Ga is 3.82 Å, against 4.09 Å in the perfect sheet. A site of Ga is empty, and around it Ga–Te is 4.14 Å, against 4.39 Å in the perfect sheet. A site of Te is empty, and around it Ga–Ga is 3.50 Å, against 4.09 Å in the perfect sheet. The sheet bends by 0.2 Å across the cell."}]}, {"charge": -1, "method": "HSE06", "net_spin_μB": 1, "structure": "One Ga lies 0.18 Å inwards and 1.38 Å sideways from a site of Ga, with 3 Ga at 2.52, 2.61 and 2.74 Å and 1 Te at 2.88 Å. A site of Te is empty, and around it Ga–Ga is 3.80 Å, against 4.09 Å in the perfect sheet. A site of Te is empty, and around it Ga–Ga is 2.69 Å, against 4.09 Å in the perfect sheet. Of the host's atoms, these have drawn together: Ga–Ga from 4.09 to 2.69 Å. The sheet bends by 0.2 Å across the cell.", "largest_moments_μB": ["Ga 0.22", "Ga 0.16", "Ga 0.13", "Ga 0.06", "Te 0.05"], "Bader_charges_e": ["Ga +0.19"], "one_electron_levels_in_the_gap_eV": {"HSE06": ["0.05: up, filled, 57% on Te, 43% on Ga", "0.10: up, filled, 65% on Te, 35% on Ga", "0.33: up, filled, 54% on Ga, 46% on Te", "0.64: up, filled, 64% on Ga, 36% on Te", "2.15: up, empty, 52% on Ga, 48% on Te", "0.11 (×2): down, filled, 58% on Te, 42% on Ga", "0.37: down, filled, 54% on Ga, 46% on Te", "1.34: down, empty, 68% on Ga, 32% on Te"], "r²SCAN+rVV10 with spin–orbit coupling": ["0.02: filled", "0.06 (×2): filled", "0.25 (×2): filled", "0.48: filled", "0.93: empty"]}, "charge_correction_eV": 0.66, "nearest_atoms": ["Ga 0.22 -1.02 0.87", "Te -2.28 -1.23 2.27", "Ga -2.10 3.52 1.19", "Ga 0.59 3.52 1.16", "Ga 2.79 -0.08 0.99", "Ga -0.53 -0.19 -1.39", "Ga 1.10 -3.48 0.90", "Te 2.82 2.25 2.29", "Te -4.38 2.33 2.38", "Ga -4.48 -0.05 1.19", "Te 5.02 -1.17 2.27", "Ga 1.29 -3.64 -1.57", "Ga 3.19 -0.12 -1.47", "Te 3.16 -4.64 2.24", "Ga -2.72 -3.60 1.14", "Te 1.35 -1.35 -2.97", "Te 1.20 5.86 2.42", "Te -2.72 5.87 2.42", "Te -0.70 -4.85 2.33"], "next_states_found": [{"higher_by_eV": {"HSE06": 0.42}, "net_spin_μB": 1, "structure": "One Ga lies 1.20 Å from the sheet's middle plane, in a hollow, with 3 Ga at 2.51 (×2) and 2.56 Å and 1 Te at 2.95 Å. A site of Te is empty, and around it Ga–Ga is 3.85 Å, against 4.09 Å in the perfect sheet. A site of Ga is empty, and around it Ga–Te is 4.11 Å, against 4.39 Å in the perfect sheet. A site of Te is empty, and around it Ga–Ga is 3.62 Å, against 4.09 Å in the perfect sheet. The sheet bends by 0.2 Å across the cell."}]}, {"charge": -2, "method": "HSE06", "net_spin_μB": 0, "structure": "One Ga lies 1.16 Å from the sheet's middle plane, in a hollow, with 3 Ga at 2.51, 2.53 and 2.55 Å and 1 Te at 2.91 Å. A site of Te is empty, and around it Ga–Ga is 3.83 Å, against 4.09 Å in the perfect sheet. A site of Ga is empty, and around it Ga–Te is 4.15 Å, against 4.39 Å in the perfect sheet. A site of Te is empty, and around it Ga–Ga is 2.70 Å, against 4.09 Å in the perfect sheet. Of the host's atoms, these have drawn together: Ga–Ga from 4.09 to 2.70 Å. The sheet bends by 0.2 Å across the cell.", "Bader_charges_e": ["Ga +0.20"], "one_electron_levels_in_the_gap_eV": {"HSE06": ["0.20 (×2): filled, 58% on Te, 42% on Ga", "0.43: filled, 55% on Ga, 45% on Te", "0.79: filled, 65% on Ga, 35% on Te"], "r²SCAN+rVV10 with spin–orbit coupling": ["0.10 (×2): filled", "0.16 (×2): filled", "0.34 (×2): filled", "0.66 (×2): filled"]}, "charge_correction_eV": 2.62, "nearest_atoms": ["Ga 0.28 -1.05 1.01", "Ga -2.08 3.53 1.22", "Te -2.31 -1.24 2.34", "Ga 0.62 3.54 1.19", "Ga 2.60 0.01 1.12", "Ga 0.98 -3.46 0.88", "Ga -0.50 -0.27 -1.27", "Te -4.39 2.34 2.41", "Te 2.87 2.37 2.36", "Ga -4.47 -0.05 1.24", "Te 4.97 -1.15 2.28", "Ga 3.18 -0.09 -1.32", "Ga 1.29 -3.72 -1.55", "Te 3.09 -4.63 2.23", "Ga -2.71 -3.59 1.16", "Te -2.72 5.89 2.45", "Te 1.37 -1.38 -2.90", "Te 1.19 5.91 2.43"]}], "lowest_neutral_shapes_of_the_search": [{"method": "r²SCAN+rVV10, roughly, in the small cell", "above_the_lowest_eV": 0.0, "net_spin_μB": 0, "structure": "One Ga lies 1.30 Å inwards and 0.47 Å sideways from a site of Te, with 3 Ga at 2.46 and 2.50 (×2) Å. A site of Ga is empty, and around it Ga–Te is 4.14 Å, against 4.37 Å in the perfect sheet. A site of Te is empty, and around it Ga–Ga is 4.99 Å, against 4.06 Å in the perfect sheet."}, {"method": "r²SCAN+rVV10, roughly, in the small cell", "above_the_lowest_eV": 0.29, "net_spin_μB": 0, "structure": "One Ga lies 1.31 Å inwards and 0.43 Å sideways from a site of Te, with 3 Ga at 2.45 (×2) and 2.50 Å. One Te lies 1.79 Å inwards and 0.11 Å sideways from a site of Te, with 3 Ga at 2.69 (×2) and 2.79 Å. A site of Ga is empty, and around it Ga–Te is 3.97 Å, against 4.37 Å in the perfect sheet. A site of Te is empty, and around it Ga–Ga is 5.44 Å, against 4.06 Å in the perfect sheet."}, {"method": "r²SCAN+rVV10, roughly, in the small cell", "above_the_lowest_eV": 0.39, "net_spin_μB": 0, "structure": "One Ga lies 0.16 Å inwards and 1.29 Å sideways from a site of Ga, with 2 Ga at 2.49 and 2.56 Å and 1 Te at 2.72 Å. A site of Te is empty, and around it Ga–Ga is 2.66 Å, against 4.06 Å in the perfect sheet. A site of Te is empty, and around it Ga–Ga is 4.32 Å, against 4.06 Å in the perfect sheet. Of the host's atoms, these have drawn together: Ga–Ga from 4.06 to 2.66 Å."}, {"method": "r²SCAN+rVV10, roughly, in the small cell", "above_the_lowest_eV": 0.59, "net_spin_μB": 2, "structure": "One Ga lies 1.38 Å inwards and 0.75 Å sideways from a site of Te, with 3 Ga at 2.51, 2.53 and 2.68 Å. A site of Ga is empty, and around it Ga–Te is 4.15 Å, against 4.37 Å in the perfect sheet. A site of Te is empty, and around it Ga–Ga is 4.01 Å, against 4.06 Å in the perfect sheet."}], "run_times": ["r²SCAN+rVV10 single point in our DFT code (36 atoms): 15 s on 4 vCPUs (AMD EPYC).", "r²SCAN+rVV10 rough relaxations of the search, up to eight in turn, in our DFT code, 15 runs (34 atoms): 44 to 1,959 s each on 4 vCPUs (AMD EPYC, Intel Xeon).", "relaxations with a learned potential, and not DFT (34 atoms): 17 s on one shared H100.", "relaxations with the learned potential PET-MAD, and not DFT (34 atoms): 83 s on 16 vCPUs (Intel Xeon).", "r²SCAN+rVV10 single point in our DFT code, 7 runs (142 to 144 atoms): 70 to 674 s each on 16 vCPUs (AMD EPYC, Intel Xeon).", "r²SCAN+rVV10 relaxation in our DFT code, 14 runs (142 atoms): 178 to 1,358 s each on 16 vCPUs (AMD EPYC, Intel Xeon).", "HSE06 single point in our DFT code (144 atoms): 19 s on one H200.", "HSE06 relaxation in our DFT code, 18 runs (142 atoms): 301 to 4,111 s each on 16 vCPUs (AMD EPYC, AMD EPYC 9755, Intel Xeon).", "HSE06 search for a lower electronic state in our DFT code, 5 runs (142 atoms): 47 to 66 s each on one H100.", "r²SCAN+rVV10 search for a lower electronic state in our DFT code, 5 runs (142 atoms): 398 to 502 s each on 16 vCPUs (AMD EPYC, Intel Xeon).", "screened hybrid single point in our DFT code (144 atoms): 62 s on one H200.", "screened hybrid single point with a search for a lower electronic state in our DFT code, 5 runs (142 atoms): 77 to 185 s each on one H100.", "rev-vdW-DF2 single point in our DFT code (144 atoms): 58 s on 16 vCPUs (AMD EPYC).", "rev-vdW-DF2 relaxation with a search for a lower electronic state in our DFT code, 5 runs (142 atoms): 189 to 930 s each on 16 vCPUs (AMD EPYC, Intel Xeon).", "r²SCAN+rVV10 spin–orbit single point in our DFT code (144 atoms): 23 s on one H200.", "r²SCAN+rVV10 spin–orbit single point with a search for a lower electronic state in our DFT code, 5 runs (142 atoms): 18 to 62 s each on one H100."]}